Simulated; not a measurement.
{"formula": "EuHfS3", "space_group": "Pnma", "property": "altermagnetism and spin splitting", "method": {"name": "r²SCAN", "program": "dft", "known_error": "Its classing of a given order agreed with a second analysis for all 137 antiferromagnets in our tests, so it is as sure as the calculated order and structure."}, "notes": ["The values leave out spin–orbit coupling.", "The remaining notes are on the crystal's structure and ground state.", "r²SCAN can make the volume of a compound of divalent Eu 5% too small.", "r²SCAN puts europium's filled 4f states too high, so the real gap may be much wider than r²SCAN's.", "With spin–orbit coupling a gap in r²SCAN is usually too narrow, so it needn't be nearer the real one than the gap without.", "r²SCAN can choose the wrong magnetic order, or give one to a crystal that really has none."], "structure": {"cell": {"a": 7.09, "b": 9.639, "c": 6.607}, "sites": [["Eu", "4c", 0.0901, 0.25, 0.469], ["Hf", "4a", 0, 0, 0], ["S", "4c", 0.4768, 0.25, 0.6089], ["S", "8d", 0.1933, 0.5543, 0.6859]], "relaxed_in": "r²SCAN", "starting_structure": "a calculated one from the Materials Project"}, "values": {"is_altermagnet": false, "largest_spin_moment_within_a_sphere_μB": 6.75, "best_other_order_less_best_altermagnet_meV_per_magnetic_atom": -3.4}, "ground_state": {"method": "r²SCAN", "program": "dft", "energy_above_hull_meV_per_atom": 0, "magnetic_order": "antiferromagnetic"}, "notes_on_the_results": {"notes": ["In the calculated order, spins are parallel out to 4.58 Å, and opposed in all of the Eu–Eu pairs at 5.00 Å and in none at 5.13 Å. The real crystal's pattern can be another.", "It isn't an altermagnet, since an inversion takes one spin's atoms to the other's, which makes the two spins' bands the same at every k-point. Of the orders that were searched, the best altermagnet lies 3.4 meV per Eu higher. That compares the best order of each sort on the structure and k-points of the search's rougher runs, and so leaves out what each gains by relaxing."]}}